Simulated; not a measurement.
{"formula": "YSc2Cu3", "space_group": "P4/mmm", "property": "relaxed structure and formation energy", "method": {"name": "r²SCAN", "program": "dft", "known_error": "On alloys and other crystals with few anions or none in our tests, it missed measured formation enthalpies by 0.05 eV per atom and volumes by 1.5% on average. Its competing phases and elements may have used any of our builds. Put on one zero, their energies agreed within 0.13 meV per atom in nine of ten, but about one magnetic run in fifty ended in another state."}, "notes": ["A learned potential took the relaxation's first steps, and DFT finished it. No distortion of lower symmetry was looked for, except any that an order of spins or orbitals brings, so the crystal may be unstable against one.", "The hull is built from a list of measured and predicted phases of these elements, in the same method. Most of those were relaxed by a learned potential and then loosely by DFT, which in a few left the potential's cell as it was.", "In our tests the cohesive energies of 22 transition metals missed by 0.4 eV per atom on average, and a compound carries its elements' errors in proportion.", "The states at the Fermi level are averaged over about 0.1 eV.", "A label such as Cu1 counts that element's sites, in the structure's order.", "The formation energy is relative to hcp Y (ferromagnetic in r²SCAN, unlike the real metal; the moments lower that metal by about 40 meV per Y atom), hcp Sc (ferromagnetic in r²SCAN, unlike the real metal; the moments lower that metal by about 40 meV per Sc atom) and fcc Cu.", "Our list of phases has no other structure of this formula, so none was compared."], "values": {"formation_energy_eV_per_atom": -0.244, "energy_above_hull_meV_per_atom": 16, "cohesive_energy_eV_per_atom": 4.22, "band_gap_eV": 0.0, "states_at_fermi_level_per_eV_per_atom": 0.6, "unenhanced_sommerfeld_coefficient_mJ_per_K2_per_mol_of_atoms": 1.41, "density_g_per_cm3": 5.64, "volume_Å3_per_atom": 18.14, "magnetic_order": "none", "dimensions_of_bonding": 3, "is_polar": false, "nearest_neighbours_Å": {"Sc–Cu": 2.77, "Y–Cu": 3.02}, "neighbours": {"Y": "8 Cu at 3.02 Å, 4 Y at 3.32 Å and 2 Sc at 3.36 Å", "Sc": "8 Cu (4 at 2.77 and 4 at 2.83 Å), 5 Sc (1 at 3.16 and 4 at 3.32 Å) and 1 Y at 3.36 Å", "Cu1": "8 Sc at 2.83 Å and 6 Cu (2 at 3.05 and 4 at 3.32 Å)", "Cu2": "4 Sc at 2.77 Å, 4 Y at 3.02 Å and 5 Cu (1 at 3.05 and 4 at 3.32 Å)"}, "lowest_mixture_of_other_formulas": [{"formula": "ScCu", "space_group": "Pm-3m", "share_of_atoms": 0.667, "formation_energy_eV_per_atom": -0.27, "structure_is_from": "the Materials Project"}, {"formula": "YCu", "space_group": "Pnma", "share_of_atoms": 0.333, "formation_energy_eV_per_atom": -0.242, "structure_is_from": "the Materials Project"}], "energy_above_that_mixture_meV_per_atom": 16}, "structure": {"cell": {"a": 3.319, "c": 9.88}, "sites": [["Y", "1a", 0, 0, 0], ["Sc", "2g", 0, 0, 0.3403], ["Cu", "1d", 0.5, 0.5, 0.5], ["Cu", "2h", 0.5, 0.5, 0.1916]], "relaxed_in": "r²SCAN", "before_relaxation": {"source": "a calculated one from the Alexandria database", "space_group": "P4/mmm", "cell": {"a": 3.316, "c": 10.084}, "sites": [["Y", "1a", 0, 0, 0], ["Sc", "2g", 0, 0, 0.3402], ["Cu", "1d", 0.5, 0.5, 0.5], ["Cu", "2h", 0.5, 0.5, 0.1891]]}}, "notes_on_the_results": {"notes": ["The relaxed crystal is itself among the listed phases, one from Alexandria.", "No lower state came from starting with parallel or opposed spins."]}, "run_times": {"relaxation_and_ground_state": ["The learned potential PET-MAD, first guess at the structure, which DFT may not use (6 atoms): 13 s on 4 vCPUs (AMD EPYC).", "r²SCAN single point, 11 runs: from 5 s (6 atoms, 288 k-points, light settings) to 33 s (12 atoms, 144 k-points, spin-polarised, light settings) on 4 vCPUs (AMD EPYC), summing to 2.2 min.", "r²SCAN relaxation (6 atoms, 384 k-points, 4 steps): 11 s on 4 vCPUs (AMD EPYC).", "r²SCAN relaxation (6 atoms, 864 k-points, 4 steps): 9 s on 16 vCPUs (AMD EPYC).", "r²SCAN single point with band energies (6 atoms, 392 k-points, bands at 205 k-points): 13 s on 4 vCPUs (AMD EPYC).", "Together these used 14 vCPU-minutes."]}}